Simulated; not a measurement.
{"property": "adsorption energy", "adsorbate": "O3", "adsorbate_name": "ozone", "adsorbate_formula": "O3", "surface": "bare monoclinic HfO₂(001)", "series": ["Adsorption of oxidants on bare monoclinic HfO₂(001), changing the oxidant", "Adsorption of O3 on bare HfO₂, changing its form and face", "Adsorption of O3 on monoclinic HfO₂(001), changing how the surface is ended"], "definition": "The energy of the slab with one adsorbate, less those of the relaxed clean slab and the free adsorbate, so that a negative one means binding. It has no zero-point, thermal or spin–orbit term.", "method": "Plane-wave PAW DFT, with a dipole correction and Gaussian smearing of 0.01 eV, extrapolated to none. r²SCAN+rVV10 relaxed the slabs at a cutoff of 570 eV with the Γ point. rev-vdW-DF2, RPBE-D3, HSE06-D3 and ωB97M-V are self-consistent single points on those structures, at 510 eV (570 for ωB97M-V). D3 is the dftd3 library's, with zero damping for RPBE and Becke–Johnson damping for HSE06. The free adsorbate is in a box, at Γ. The DFT code's cutoffs are the middle of a smooth edge, and its single points have its search for lower electronic states. The slab's runs have no spin, and that with the adsorbate was tested for a magnetic state.", "slab": "The slab was cut from the bulk crystal, with 4 trilayers, of which the lowest is held. Its back is bare and relaxed. Its cell has 64 O and 32 Hf, and one adsorbate on one side, which is 0.95 per nm².", "search": "The learned potential PET-MAD with D3 proposed poses from 80 starts and 24 further moves, and a second search proposed other sites for a product. DFT took a few steps in 13 trials, and went on to relax 6. The search was for the whole molecule, and didn't look for its reactions, whose products may lie much lower. Starts were put in contact, so a barrier may lie between the gas and a structure here.", "known_errors": "Against 25 measured energies of small molecules on bare MgO, TiO₂ and ZnO, r²SCAN+rVV10 passed our check. It missed them by 0.12 eV on average (20% of their mean), always binding too strongly, and changes between like cases by 0.08 eV (23%). The other methods' errors in the energies were 9% in rev-vdW-DF2, 17% in RPBE-D3, 24% in HSE06-D3 and 19% in ωB97M-V. In 76 adsorptions of molecules on silicon and, less often, its oxide and nitride, mostly weak ones, the mean differences from our values corrected to CCSD(T) were 8% (0.05 eV) for r²SCAN+rVV10, 10% for rev-vdW-DF2, 12% for ωB97M-V, 15% for RPBE-D3 and 17% for HSE06-D3. In 70 random cases, two searches that were at least as thorough as this one differed by over 0.05 eV in five (by up to 1.2 eV, or about 50%), and in a sixth only one of them found a minimum with the molecule whole. So a lower structure is missed in a few per cent or more. In 25 cases, 1.3 to 2 times the area moved the energy by 0.02 eV on average (1%), and 0.19 at most. In 27 cases on nine crystalline faces, a slab half as thick again moved it by 0.01 eV on average (1%) and 0.08 at most, but on rutile TiO₂(110) the thickness moved it by up to 0.3 eV (12%).", "notes": ["The energies here count from a higher, metastable form."], "adsorption_energy_eV": {"r²SCAN+rVV10": -1.88, "rev-vdW-DF2": -1.46, "RPBE-D3": -0.94, "HSE06-D3": -1.8, "ωB97M-V": -1.94}, "agreement": "The 5 functionals agree on the sign. They span 1.00 eV, or 53% of r²SCAN+rVV10's value.", "lower_product_from_another_start": {"about": "So in r²SCAN+rVV10 the whole adsorbate is at best metastable. The barrier to this wasn't calculated and may be high, and other products may lie lower.", "binding": "It is split into O2 (bonded to the surface's Hf) and O (bonded to the surface's Hf and O). Within the adsorbate 1 O–O bond opened. Within the slab 1 Hf–O bond opened.", "energy_from_the_same_zero_eV": {"r²SCAN+rVV10": -1.97, "rev-vdW-DF2": -1.61, "RPBE-D3": -1.02, "HSE06-D3": -1.49, "ωB97M-V": -1.43}}, "in_r²SCAN+rVV10": {"geometry": {"about": "A bond here is a distance within 0.4 Å of the sum of two covalent radii, or 0.3 Å with H.", "binding": "1 of its O is bonded to 2 Hf of the surface; 1 of its O is bonded to 1 O of the surface. Within the slab 1 Hf–O bond opened.", "bonds_to_the_surface": {"adsorbate O (which had bonds to 1 O) to surface Hf (which had bonds to 6 O)": {"ang": [2.09], "bond_index_ICOBI": [0.56]}, "adsorbate O (which had bonds to 1 O) to surface Hf (which had bonds to 5 O)": {"ang": [2.17], "bond_index_ICOBI": [0.43]}, "adsorbate O (which had bonds to 1 O) to surface O (which had bonds to 2 Hf)": {"ang": [1.47], "bond_index_ICOBI": [0.91]}}, "height_of_its_lowest_O_over_the_outermost_O_ang": 0.17, "its_most_changed_bonds_free_and_adsorbed_ang": {"O–O": [[1.257, 1.512], [1.257, 1.323]]}, "largest_move_in_the_slab_but_for_H_ang": {"O": 0.91}, "shortest_distance_to_its_periodic_images_ang": 8.43}, "parts_of_the_energy_eV": {"straining_the_slab": 3.24, "straining_the_adsorbate": 1.12, "joining_the_two_in_those_shapes": -6.24}, "rVV10's_term_within_the_whole_eV": -0.24, "bader_charges_e": {"net_on_the_adsorbate's_atoms": -0.77, "at_its_closest_bonds_before_and_after": {"surface Hf (which had bonds to 6 O)": [2.67, 2.71], "surface Hf (which had bonds to 5 O)": [2.65, 2.72], "adsorbate O (which had bonds to 1 O)": [-0.12, -0.79], "surface O (which had bonds to 2 Hf)": [-1.32, -0.68]}}, "dipole_of_the_free_adsorbate_debye": 0.65, "shift_of_the_vacuum_level_on_adsorption_eV": 0.29, "vibrations": {"about": "Harmonic and unscaled. The slab is fixed but for atoms bonded to the adsorbate (unless 6.5 or more times as heavy as their partner), so some modes are partly the slab's. The zero-point change is with all of it fixed. The adsorbed list has only modes with over 12% of their kinetic energy on the adsorbate. Modes against the surface are rough, and those under 100 cm⁻¹ aren't listed.", "free_per_cm": [1244, 1152, 749], "adsorbed_per_cm": [989, 752, 673, 588, 494, 483, 333, 278, 237, 119], "change_of_zero_point_energy_on_adsorption_eV": 0.06}, "other_relaxed_structures": [{"binding": "1 of its O is bonded to 2 Hf of the surface; 1 of its O is bonded to 1 O of the surface.", "closest_bonds": ["adsorbate O (which had bonds to 1 O) to surface Hf (which had bonds to 5 O), 2.18 Å", "adsorbate O (which had bonds to 1 O) to surface Hf (which had bonds to 6 O), 2.20 Å"], "energy_from_the_same_zero_eV": -1.82}], "structure": {"about": "In Å, from the slab's nearest atom, with z along the outward normal.", "cell_ang": [[10.179, 0.0, 0.0], [0.0, 10.368, 0.0], [0.0, 0.0, 27.0]], "adsorbate": ["O 0.92 0.73 0.88", "O 1.95 -0.07 1.11", "O 2.78 -0.15 -0.15"], "nearest_atoms_of_the_slab": ["O 0.00 0.00 0.00", "Hf 2.27 -1.70 -1.45", "Hf 4.20 1.19 -1.11", "O 3.65 -0.39 -2.45", "O 3.10 2.67 -0.27", "Hf -1.04 1.39 -1.13", "O 3.16 -3.06 -0.29", "O 5.88 0.01 -0.61", "O 0.40 2.51 -1.84", "O 1.19 -0.57 -3.09", "O 3.14 2.15 -2.83", "O 0.50 -2.60 -1.80", "O -2.17 2.63 -0.19"]}}, "orbital_levels_from_the_vacuum_eV": {"about": "A thin slab's edges differ from a thick crystal's, and may be those of either face. An empty level within 1.2 eV of the vacuum is left out.", "r²SCAN+rVV10": {"clean_slab_over_the_whole_zone": {"highest_filled": -7.39, "lowest_empty": -3.16}, "free_adsorbate": {"highest_filled": -8.2, "lowest_empty": -6.0}, "with_the_adsorbate_on_the_mesh": {"highest_filled": -7.5, "lowest_empty": -3.59, "shares_of_those_on_the_adsorbate": [0.44, 0.68]}}, "HSE06": {"clean_slab_over_the_whole_zone": {"highest_filled": -8.09, "lowest_empty": -2.76}, "free_adsorbate": {"highest_filled": -9.38, "lowest_empty": -5.45}, "with_the_adsorbate_on_the_mesh": {"highest_filled": -8.33, "lowest_empty": -3.09, "shares_of_those_on_the_adsorbate": [0.25, 0.0]}}}, "runs_below": "They are those on the slab with its adsorbate, and any that ran out of memory. The references' had like inputs, and are left out with their warnings. The first steps were stopped after six on purpose, which the DFT code can call a failure.", "run_times": ["search for poses with the learned potential PET-MAD-S 1.6.0 and D3 (99 atoms): 514 s on 16 vCPUs (Intel Xeon).", "r²SCAN+rVV10 first steps from several poses in the DFT code, 4 runs (99 atoms): 133 to 294 s each on 8 vCPUs (AMD EPYC).", "r²SCAN+rVV10 relaxation, 6 runs (99 atoms): 39 to 130 s each on 8 vCPUs (AMD EPYC).", "relaxations with a learned potential, and not DFT (99 atoms): 34 s on one shared H100.", "r²SCAN+rVV10 forces at displaced structures, for vibrations, in the DFT code (99 atoms): 554 s on 8 vCPUs (AMD EPYC).", "r²SCAN+rVV10 single point, 3 runs (99 atoms): 143 to 415 s each on 8 vCPUs (AMD EPYC).", "rev-vdW-DF2 and RPBE single points, 2 runs (99 atoms): 29 to 31 s each on 8 vCPUs (AMD EPYC).", "HSE06 single point, 2 runs (99 atoms): 12 to 13 s each on one H200.", "ωB97M-V single point, 2 runs (99 atoms): 23 s each on one H200."]}